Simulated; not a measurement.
{"fragment": "F", "formula": "F", "covered_by": "F*, 12 in the cell, or 11.6 a nm²", "face": "Ir(111)", "about": "Part of a network of reactions for the thermal atomic layer deposition of Ir on itself. The slab was cut from the crystal at rev-vdW-DF2's lattice (a = 3.859 Å), and is 11.1 Å thick, with its lowest 67% of atoms held. In rev-vdW-DF2's tests of this slab with Cl, CO and an adatom, a finer k-mesh than the energies' moved an energy of adsorption by up to 0.02 eV (1.0%), a wider cell (where the site was the same) by 0.05 eV (2.3%), and more held layers by 0.06 eV (2.9%), where the percentages are of those energies' mean size.", "method": "Plane-wave PAW DFT in our DFT code. rev-vdW-DF2 made the structures and vibrations, from starts that learned potentials proposed, and r²SCAN+rVV10, optB88-vdW and RPBE are single points on those structures. optB88-vdW is close kin to rev-vdW-DF2, so their agreement shows little. RPBE has no dispersion, so it binds large fragments too weakly, to the slab and to each other. A star marks what is adsorbed. Energies are electronic, with no zero-point energy unless they say so. PET-MAD ran with D3 dispersion. The slab is Ir96, with its lowest 64 atoms held, in a cell of 1.03 nm² by 27.5 Å, with a dipole correction. Its k-mesh is 2×2 shifted for structures and 3×3 shifted for energies, which are extrapolated from a Gaussian smearing of 0.2 eV. Each energy had a search for lower electronic states. rev-vdW-DF2's also tested for a magnet, and the other methods have spin only where it found one. In a bond or a structure the slab's atoms are marked (s) and the layer's (l), and z is from the slab's highest atom under the layer alone. Atoms count as bonded within 1.22 times the sum of their covalent radii plus 0.1 Å, and hollows of different stacking aren't told apart. Wavenumbers are with the slab held still, so by the reduced mass the stretch of a bond to one of its atoms is too low, by up to about half where that atom is much the lighter. The layer is held still too, so the stretch of a heavy atom's bond to one of its light atoms can be several times too low. The layer's copies are spectators, and whatever the equation names is added to them. Every structure has that same count, which stay whole on the slab but are arranged anew, and its energy is taken against the layer alone, as its own search arranged it, which needn't be the lowest way. What is added can squeeze the spectators into the rest of a small cell, which can cost more than on a wide face at this coverage. Only a metal atom that is added, bare or in a complex, may bond to spectators, and not if one of its ligands is their like. Any other bond to one counts as another species, and so as another step. Whether such a layer would form, or last at a process's temperature, isn't tested here.", "the_layer_alone_in_rev-vdW-DF2": {"copies_by_their_bonds": {"F to 1 Ir": 12}}, "known_errors": ["Against 9 binding energies of H, O and small molecules on Ru, Rh and Ir, derived from measurements, the mean absolute error was 0.33 eV (29% of the mean size) in rev-vdW-DF2, 0.49 (43%) in r²SCAN+rVV10, 0.33 (29%) in optB88-vdW and 0.29 (25%) in RPBE. In rev-vdW-DF2, all of them were too strong. RPBE's error is mostly that of NH₃ and two alkanes, which it binds too weakly or not at all. In rev-vdW-DF2, 7 differences between them of over 0.2 eV (0.61 on average) were 25% off, and 100% had the right sign. So rev-vdW-DF2 missed our pass mark (0.2 eV and 25%, with differences under 50% off and 85% right in sign). Trends between faces are barely tested. No measured case had a halogen, a precursor or a large ligand, or was on Mo or a compound.", "That check is of clean faces. Among spectators only two values were checked, water's binding among O on Ru and CO's barrier to burning among O on Rh (with 0.44 of a layer, against the measured 0.5), and the mean absolute error was 0.18 eV (20% of the mean size) in rev-vdW-DF2, 0.33 (37%) in r²SCAN+rVV10, 0.18 (21%) in optB88-vdW and 0.27 (30%) in RPBE. These are too few for a pass.", "A lower arrangement may exist. A fragment that is no step's reactant has seldom had such a start.", "Of 161 random states and tops on covered faces, a search twice as long from another seed found one lower by over 0.1 eV for 29 (18%), by 1.12 eV at most, and only a higher one for 25. It found one for 1 of the 2 that had none.", "In 14 random cases with no spin in the narrower cells, VASP's r²SCAN+rVV10 gave the saddles' heights over their two ends within 0.008 eV of this program's on average (1.0% of their mean size), and 0.04 eV at worst."], "search": "The learned potential PET-MAD relaxed 72 starts, and then 32 changes to the lowest. Another learned potential relaxed the lowest again. DFT relaxed 6 of the proposed structures.", "reaction": "F(g) → F*", "its_energy_eV": {"covered": {"rev-vdW-DF2": -3.54, "r²SCAN+rVV10": -3.41, "optB88-vdW": -3.5, "RPBE": -2.95, "range": "0.59 eV, 18% of their mean size (0.13 eV without RPBE)", "signs": "agree"}, "clean": {"rev-vdW-DF2": -3.64, "r²SCAN+rVV10": -3.52, "optB88-vdW": -3.62, "RPBE": -3.18}}, "rise_from_the_clean_face_eV": {"rev-vdW-DF2": 0.1, "r²SCAN+rVV10": 0.1, "optB88-vdW": 0.12, "RPBE": 0.24, "range": "0.14 eV, 100% of their mean size (0.02 eV without RPBE)", "signs": "agree"}, "in_rev-vdW-DF2": {"bonded": "F to 1 Ir", "bonded_on_the_clean_face": "F to 1 Ir", "bonds_to_the_slab_Å": {"F1–Ir(s)": [1.91]}, "bader_charge_e": -0.46, "work_function_eV": {"the_layer_alone": 8.29, "with_it": 8.43}, "wavenumbers_cm-1": "142 190 561", "to_the_nearest_spectators_Å": ["F1–F(l) 2.70", "F1–F(l) 2.70", "F1–F(l) 2.82"], "structure_Å": "F1 0.00 0.00 1.89; Ir(s) -0.05 0.03 -0.01; F(l) 1.29 2.38 1.88; F(l) -1.41 -2.31 1.88; F(l) -1.45 2.42 1.89"}, "run_times": ["a search for a fragment's layers with the learned potential PET-MAD (118 atoms): 2,085 s on 16 vCPUs (AMD EPYC).", "anneals by molecular dynamics, and relaxations with a learned potential, and not DFT (108 atoms): 127 s on one shared H100.", "relaxations with a learned potential, and not DFT, 2 runs (108 to 109 atoms): 1 s each on one shared H100.", "rev-vdW-DF2 relaxation of a slab in our DFT code, 10 runs (108 to 109 atoms): 71 to 296 s each on 16 vCPUs (AMD EPYC, Intel Xeon).", "rev-vdW-DF2 single point on a slab in our DFT code, with a search for lower electronic states, 3 runs (108 to 109 atoms): 63 to 595 s each on 16 vCPUs (AMD EPYC).", "a search for a fragment's poses with the learned potential PET-MAD (97 atoms): 52 s on 16 vCPUs (AMD EPYC).", "a search for a fragment's poses among spectators with the learned potential PET-MAD (109 atoms): 170 s on 16 vCPUs (Intel Xeon).", "r²SCAN+rVV10 single point on a slab in our DFT code, with a search for lower electronic states, 2 runs (108 to 109 atoms): 226 to 305 s each on 16 vCPUs (AMD EPYC).", "optB88-vdW single point on a slab in our DFT code, with a search for lower electronic states, 2 runs (108 to 109 atoms): 67 to 79 s each on 16 vCPUs (AMD EPYC).", "RPBE single point on a slab in our DFT code, with a search for lower electronic states, 2 runs (108 to 109 atoms): 52 to 64 s each on 16 vCPUs (AMD EPYC).", "rev-vdW-DF2 force constants of an adsorbate by finite differences in our DFT code (109 atoms): 367 s on 16 vCPUs (Intel Xeon)."]}